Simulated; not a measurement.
{"formula": "Al2Si4O11", "space_group": "P-1", "property": "point defect", "of": {"defect": "B on Si's site", "site": ["Si", "2i", 0.2324, 0.5103, 0.7021]}, "method": {"name": "HSE06 supercell at one k-point, with the atoms held where r²SCAN+rVV10 left them after a search in PBEsol, and corrected for its size", "program": "VASP 6.6.1, with our DFT code for the band gap and the permittivities, and pydefect 0.10.1 for the correction", "known_error": "Only two deep acceptors' levels were checked, which were 0.06 and 0.13 eV deeper than measured; it binds localised holes less deeply than our study in r²SCAN, by up to 2 eV in the widest gaps."}, "notes": ["Only the nearest neighbours are listed, so longer bonds may be left out.", "The remaining notes are on the crystal's structure and ground state.", "The gap in r²SCAN+rVV10 is typically 20 to 30% too narrow, by our tests."], "caution": "Some of these results are doubtful; see the notes after them.", "structure": {"cell": {"a": 5.182, "b": 5.189, "c": 9.364, "alpha": 85.86, "beta": 79.27, "gamma": 61.36}, "sites": [["Al", "2i", 0.1879, 0.1873, -0.0002], ["Si", "2i", 0.2324, 0.5103, 0.7021], ["Si", "2i", 0.4129, 0.137, 0.2993], ["O", "1a", 0, 0, 0], ["O", "2i", 0.0613, 0.2812, 0.3687], ["O", "2i", 0.1163, 0.4895, 0.8749], ["O", "2i", 0.3998, 0.1813, 0.6319], ["O", "2i", 0.461, 0.6432, 0.6755], ["O", "2i", 0.449, 0.0757, 0.1259]], "relaxed_in": "r²SCAN+rVV10", "starting_structure": "a measured one from the Crystallography Open Database"}, "values": {"host_band_gap_eV": 6.12, "stable_charges": [0, -1], "further_charges_may_be_stable": true, "transition_levels": [{"charges": "0/-1", "above_valence_band_eV": 0.93, "below_conduction_band_eV": 5.18}]}, "ground_state": {"method": "r²SCAN+rVV10", "program": "our DFT code", "energy_above_hull_meV_per_atom": 56, "magnetic_order": "none"}, "notes_on_the_results": {"notes": ["Charges from +1 to −1 were calculated, in a supercell of 68 atoms whose images lie 10.4 Å apart. There, at one mean-value k-point, away from Γ, VASP relaxed eight defect structures with PBEsol, and then, with r²SCAN+rVV10, the best at each charge that the defect held. A relaxation stops, often at its first step in the second functional, once it is predicted to gain under 4 meV more in the first or 8 meV in the second, and that gain is counted. One that runs out of steps may have up to 50 meV left. The size correction (after Kumagai and Oba) uses a static permittivity of 4.1 to 5.8 by axis. Of two sites it is on the one that is lowest at a charge of −1, by 0.03 eV in PBEsol. Its other charges were started only there, and on another site its levels may differ.", "VASP then ran HSE06 on two of the defect's structures and on the perfect cell, with the atoms held. Those are the states that were stable in r²SCAN or might become so, and the hybrid hasn't tested any other charge. The valence-band top is the perfect cell's highest level, moved by r²SCAN's step from its k-point to the true top, and the gap of 6.1 eV is HSE06's by our DFT code.", "As the Fermi level rises through the gap, the defect's charge goes from 0 to −1. (0/−1) lies 0.93 eV above the valence-band top and 5.18 eV below the conduction-band bottom. No positive state was found to be stable in the gap (but no starting structure put a second hole into the first one's distortion).", "Counting from the valence-band top, the study from r²SCAN+rVV10's energies, in the same gap, has (0/−1) at 2.12 eV. That study's energy at a charge of 0 isn't plain r²SCAN's, whose self-interaction tends to spread a carrier. The trapped hole's energy is taken from its orbital, as calculated in the same structure without that carrier.", "At a charge of −1, it has 4 O at 1.47 to 1.50 Å, where Si had 4 O at 1.62 Å. At a charge of 0, with one unpaired electron and 77% of the atoms' spin on one O, it has 4 O at 1.46 to 1.54 Å, where Si had 4 O at 1.62 Å.", "With self-interaction taken out, the study in r²SCAN traps a hole 2.12 eV from the valence-band top, at a charge of 0. Methods can differ by half an eV or more on such a carrier, even on one structure.", "HSE06 often makes so wide a gap too narrow, by a few tenths of an eV or, in the widest, by over 2 eV, so levels may lie further from one edge or both than is given, and one just inside the true gap may be missed."]}, "run_times": {"this_property": ["Our DFT code, r²SCAN single point (17 atoms, 60 k-points): 8 s on 4 vCPUs (AMD EPYC).", "Our DFT code, r²SCAN single point (17 atoms, 196 k-points): 7 s on 16 vCPUs (AMD EPYC).", "Our DFT code, r²SCAN single point with band energies, 2 runs (17 atoms): 7 s (60 k-points, bands at 132 k-points) and 7 s (108 k-points, bands at 4 k-points) on 16 vCPUs (AMD EPYC).", "Our DFT code, r²SCAN single point with band energies (17 atoms, 60 k-points, bands at 7 k-points): 7 s on 4 vCPUs (AMD EPYC).", "Our DFT code, HSE06 single point with band energies (17 atoms, 30 k-points, bands at 1 k-point): 54 s on 16 vCPUs (AMD EPYC).", "Our DFT code, r²SCAN DFPT Γ-point phonons, permittivity and Born charges with their ground state (17 atoms, 60 k-points, further k-points of its own for the field's response): 27 s on 16 vCPUs (AMD EPYC).", "pydefect, finite-size charge corrections, 16 runs: 2 to 4 s each on 4 vCPUs, summing to 44 s.", "Its runs, timed or not, include those on the perfect crystal, and the semilocal search for the defect's structures."]}}